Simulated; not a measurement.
{"formula": "C8H24N4O20P4", "space_group": "P-1", "property": "Bader charges", "method": {"name": "r²SCAN+rVV10, with Bader's analysis of the density", "program": "our DFT code", "known_error": "In our tests on over 100 crystals, our DFT code's and VASP's mean charges of an element differed by 0.01 e in the median, and by about 0.3 e at most, in perchlorates, where our DFT code's match a calculation with all the electrons."}, "notes": ["Sites are numbered by element in the order of the structure's list, and are given only where an element's atoms differ by 0.05 e or more.", "A Bader charge is not an oxidation state: in a salt it's usually smaller, and in an alloy it also counts how the atoms share the space.", "Our own script averages the atoms' charges, and gives any maximum of the density on a bond between two like atoms of a non-metal or metalloid to those atoms.", "The remaining notes are on the crystal's structure and ground state.", "In a crystal of molecules, the gap in r²SCAN+rVV10 was typically 35 to 45% narrower than by G₀W₀ in our tests."], "structure": {"cell": {"a": 7.887, "b": 8.287, "c": 9.65, "alpha": 111.17, "beta": 106.23, "gamma": 98.68}, "sites": [["C", "2i", 0.1517, 0.3213, 0.0024], ["C", "2i", 0.2134, 0.2185, 0.8707], ["C", "2i", 0.305, 0.9974, 0.2304], ["C", "2i", 0.323, 0.1838, 0.3482], ["H", "2i", 0.0209, 0.3446, 0.9513], ["H", "2i", 0.1315, 0.0042, 0.6781], ["H", "2i", 0.1291, 0.2411, 0.0669], ["H", "2i", 0.1905, 0.213, 0.3192], ["H", "2i", 0.24, 0.8545, 0.0073], ["H", "2i", 0.2609, 0.554, 0.213], ["H", "2i", 0.2999, 0.0878, 0.5178], ["H", "2i", 0.2972, 0.5787, 0.0557], ["H", "2i", 0.3743, 0.3169, 0.5894], ["H", "2i", 0.4195, 0.4744, 0.1495], ["H", "2i", 0.4242, 0.2849, 0.3429], ["H", "2i", 0.5137, 0.1912, 0.5501], ["P", "2i", 0.1378, 0.7065, 0.4818], ["P", "2i", 0.213, 0.565, 0.7296], ["O", "2i", 0.0763, 0.3625, 0.6294], ["O", "2i", 0.0879, 0.0663, 0.7683], ["O", "2i", 0.1227, 0.6707, 0.6323], ["O", "2i", 0.1916, 0.9067, 0.5411], ["O", "2i", 0.1962, 0.6451, 0.8888], ["O", "2i", 0.2455, 0.5988, 0.4031], ["O", "2i", 0.2543, 0.9817, 0.0829], ["O", "2i", 0.3333, 0.8769, 0.2694], ["O", "2i", 0.3602, 0.2741, 0.8624], ["O", "2i", 0.3941, 0.5501, 0.7166], ["N", "2i", 0.2908, 0.4942, 0.1115], ["N", "2i", 0.3799, 0.1947, 0.5113]], "relaxed_in": "r²SCAN+rVV10", "starting_structure": "a measured one from the Crystallography Open Database"}, "values": {"mean_charges_e": {"C": 1.01, "H": 0.41, "P": 3.86, "O": -1.43, "N": -1.16}, "charges_of_unlike_sites_e": {"C1": 0.31, "C2": 1.73, "C3": 1.72, "C4": 0.28, "H1": 0.09, "H2": 0.66, "H3": 0.1, "H4": 0.1, "H5": 0.66, "H6": 0.52, "H7": 0.54, "H8": 0.52, "H9": 0.51, "H10": 0.53, "H11": 0.16, "H12": 0.49, "O1": -1.61, "O2": -1.24, "O3": -1.61, "O4": -1.52, "O5": -1.53, "O6": -1.54, "O7": -1.23, "O8": -1.25, "O9": -1.24, "O10": -1.53}, "mean_basin_volumes_Å3": {"C": 6.4, "H": 3.3, "P": 3.0, "O": 16.9, "N": 12.2}}, "ground_state": {"method": "r²SCAN+rVV10", "program": "our DFT code", "energy_above_hull_meV_per_atom": 91, "magnetic_order": "none"}, "notes_on_the_results": {"notes": ["The basins leave out 2% of the cell, where the density is under 0.001 electrons per bohr³."]}, "run_times": {"this_property": ["Our DFT code, r²SCAN+rVV10 single point with Bader charges (60 atoms, 80 k-points): 58 s on 16 vCPUs (Intel Xeon)."]}}